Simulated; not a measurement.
{"formula": "Eu2FeH6", "space_group": "Fm-3m", "property": "magnetic ground state among collinear orders", "method": {"name": "r²SCAN", "program": "dft", "known_error": "On compounds whose moments are Eu's in our tests, it told rightly whether a magnet has a net moment or is an antiferromagnet in 40 of 65, gave a net moment to 25 of the 51 antiferromagnets, and gave moments to all 6 that have no magnetic order. Its competing phases and elements may have used one too. Put on one zero, their energies agreed within 0.13 meV per atom in nine of ten, but about one magnetic run in fifty ended in another state."}, "notes": ["The moments are spins alone, and a site's is that within a sphere whose radius is about 0.4 of its atom's shortest bond.", "r²SCAN can make the volume of a compound of divalent Eu 5% too small.", "r²SCAN puts europium's filled 4f states too high, so the real gap may be much wider than r²SCAN's."], "caution": "Some of these results are doubtful; see the notes after them.", "structure": {"cell": {"a": 7.264}, "sites": [["Eu", "8c", 0.25, 0.25, 0.25], ["Fe", "4a", 0, 0, 0], ["H", "24e", 0.2225, 0, 0]], "relaxed_in": "r²SCAN", "starting_structure": "a calculated one from the Materials Project"}, "values": {"magnetic_order": "ferromagnetic", "kind_of_order_is_decided_in_this_method": true, "net_moment_μB_per_formula_unit": 14.0, "magnetisation_T": 1.7, "site_moments_μB": {"Eu": 6.72}, "list_of_orders": [{"order": "parallel spins", "energy_meV_per_magnetic_atom": 0}, {"order": "spins opposed in 1/6 of the Eu–Eu pairs at 3.63 Å", "energy_meV_per_magnetic_atom": 9.3}, {"order": "spins opposed in 1/3 of the Eu–Eu pairs at 3.63 Å", "energy_meV_per_magnetic_atom": 17.1}, {"order": "spins opposed in half of the Eu–Eu pairs at 3.63 Å", "energy_meV_per_magnetic_atom": 17.5}, {"order": "spins opposed in all of the Eu–Eu pairs at 3.63 Å", "energy_meV_per_magnetic_atom": 28}]}, "ground_state": {"method": "r²SCAN", "program": "dft", "energy_above_hull_meV_per_atom": 0}, "notes_on_the_results": {"notes": ["By their coarse meshes of k-points, the list's energies can be several meV off.", "This is the lowest state found from 12 collinear starts. The list's distances and energies, per Eu, are from rougher runs with fewer k-points, on the structure relaxed from parallel spins. With the two compared states relaxed and with the full k-points, the best other state of short period lies 16.9 meV per Eu higher. An order that turns over less often, as with two layers up and two down, lies closer to parallel spins, at +9.2 meV per Eu with the full k-points, but isn't counted as the best other state. The list leaves out further states, from +23 up."]}}